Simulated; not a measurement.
{"formula": "Eu2O2Br", "space_group": "C2/m", "property": "magnetic ground state among collinear orders", "method": {"name": "r²SCAN", "program": "dft", "known_error": "On compounds whose moments are Eu's in our tests, it told rightly whether a magnet has a net moment or is an antiferromagnet in 40 of 65, gave a net moment to 25 of the 51 antiferromagnets, and gave moments to all 6 that have no magnetic order. Its competing phases and elements may have used one too. Put on one zero, their energies agreed within 0.13 meV per atom in nine of ten, but about one magnetic run in fifty ended in another state."}, "notes": ["The moments are spins alone, and a site's is that within a sphere whose radius is about 0.4 of its atom's shortest bond.", "A label such as Eu1 counts that element's sites, in the structure's order.", "The polarisation is averaged over about 0.1 eV.", "A real form can lie above another if it is made at high pressure or temperature. DFT can also misrank two forms, as r²SCAN puts rutile above anatase, and hcp Co above bcc.", "r²SCAN can make the volume of a compound of divalent Eu 5% too small. It also binds trivalent Eu too weakly, by about 0.6 eV for each Eu atom beyond its usual error, in our test against measurement.", "r²SCAN can choose the wrong magnetic order in a metal."], "caution": "Some of these results are doubtful; see the notes after them.", "structure": {"cell": {"a": 12.841, "b": 3.979, "c": 9.668, "beta": 122.85}, "sites": [["Eu", "4i", 0.0448, 0, 0.3029], ["Eu", "4i", 0.3404, 0, 0.9462], ["O", "4i", 0.1473, 0, 0.9253], ["O", "4i", 0.45, 0, 0.8154], ["Br", "4i", 0.3297, 0, 0.3767]], "relaxed_in": "r²SCAN", "starting_structure": "a calculated one from the Materials Project"}, "values": {"magnetic_order": "ferromagnetic", "kind_of_order_is_decided_in_this_method": false, "net_moment_μB_per_formula_unit": 13.0, "magnetisation_T": 1.46, "site_moments_μB": {"Eu1": 6.36, "Eu2": 6.22, "O1": -0.08, "O2": -0.08}, "spin_polarisation_at_fermi_level_percent": 100, "whole_band_gap_of_the_insulating_spin_eV": 4.33, "list_of_orders": [{"order": "parallel spins", "energy_meV_per_magnetic_atom": 0}, {"order": "spins opposed in none of the Eu1–Eu2 pairs at 3.59 Å, none of the Eu2–Eu2 pairs at 3.64 Å, all of the Eu1–Eu1 pairs at 4.54 Å and all of the Eu1–Eu2 pairs at 6.58 Å", "energy_meV_per_magnetic_atom": 1.2}, {"order": "spins opposed in none of the Eu1–Eu2 pairs at 3.59 Å, all of the Eu2–Eu2 pairs at 3.64 Å, none of the Eu1–Eu1 pairs at 4.54 Å and none of the Eu1–Eu2 pairs at 6.58 Å", "energy_meV_per_magnetic_atom": 6.3}]}, "ground_state": {"method": "r²SCAN", "program": "dft", "energy_above_hull_meV_per_atom": 39}, "notes_on_the_results": {"notes": ["By their coarse meshes of k-points, the list's energies can be several meV off.", "The crystal lies 39 meV per atom above another structure of this formula, one built by analogy with a form of Tm₂O₂Te, in space group P-3m1.", "Its Eu has a moment of about 6 μB, which marks it as trivalent, or nearly so. The real trivalent ion has no moment in its ground state, since its orbital moment, which is left out here, cancels its spin. r²SCAN also puts its one empty majority-spin 4f level at or just above the Fermi level, which closes any real gap or makes it far too narrow.", "The magnetic order is undecided, since the lowest states are too close to rank with confidence. One of them has opposed spins and no net moment, and the values are for another. The pairs that Br bridges at over 140° are Eu–Br–Eu at 6.58 Å (170°).", "This is the lowest state found from 26 collinear starts. The list's distances and energies, per Eu, are from rougher runs with fewer k-points, on the structure relaxed from parallel spins. With the full k-points, and relaxed only where that promised a gain, the best other state lies 1.2 meV per Eu higher. The list leaves out further states, from +6.9 up.", "It is a half-metal, with its gap in the minority spin. r²SCAN puts europium's filled 4f states too high, which often closes a gap, and then makes its magnetic order and spin polarisation unreliable. In that functional the crystal's electrons nearly fill whole bands, so the real one may well be a semiconductor."]}}